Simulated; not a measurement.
{"material": "amorphous SiO₂/largely crystalline HfO₂ with an oxide layer of 75% Dy and 25% Gd", "family": "dipole layers between amorphous silica and largely crystalline hafnia", "design": {"dopant": "Gd", "codopant": "Dy", "share": 75}, "added_cations_1e14_per_cm2": {"Dy": 5.44, "Gd": 1.81}, "method": "Learned potentials made this structure. NEP89 quenched the two films, and PET-MAD relaxed them, and then, with every mass set to 25 u, melted the middle of the stack at 5000 K, held it at 3200 K for 4.5 ps, cooled it to 1400 K in 9 ps and then to 100 K, and relaxed it. r²SCAN in VASP at 420 eV (PAW, Γ point, dipole correction) then relaxed it for up to 12 steps, towards 0.12 eV/Å. Atoms tagged 0 stayed where the potentials put them, and those tagged 2 moved as one body. A threshold shift is the vacuum step of a blank, which is the same stack with a layer of HfO₂, less this stack's. The learned potential is poor for open 4f shells, so it melted Y in place of Dy, and only the DFT relaxation tells the two apart. There Dy is trivalent, with its 4f electrons held in the core, so their levels are left out of the gap. The learned potential is poor for open 4f shells, so it melted Y in place of Gd, and only the DFT relaxation tells the two apart. There Gd is trivalent, with its 4f electrons held in the core, so their levels are left out of the gap. Our DFT code has no PAW file of Eu, Gd or Yb with 4f in the core, so VASP calculated these cells. The undoped ones are our DFT code's.", "check_against_measurements": "This method missed its check: for six elements, differences between mean shifts were 0.32 V off, where 0.25 was allowed and predicting no change gives 0.44. That supports a large change's direction, and not its size. The other quantities are unchecked. Measured with Dy alone, in other stacks: about −0.25 V from a 1 nm cap, of which an unknown share reached the interface (Van Elshocht et al., Journal of Vacuum Science and Technology B 27, 209, 2009). Measured with Gd alone, in other stacks: about −0.35 V from a cap of unknown dose, though +0.11 V without the gate's silicon overlayer (Caraveo-Frescas et al., Applied Physics Letters, 2012).", "limits": "There is no silicon channel, gate metal or fixed charge, and the layer was put at the interface by hand. The potentials have no explicit long-range electrostatics. PET-MAD's energies favour large dipoles more than r²SCAN's do, so it probably exaggerates differences between layers. The slab's free faces can set its gap. The melt's height is fixed by an assumed volume for each oxide, which the added thickness mostly repeats.", "note": "This is one small glass. Its step scatters from glass to glass by 0.6 to 1.2 V, depending on the layer, so only the mean of many is a prediction. A state's shares are of its weight inside VASP's PAW spheres, and another division would give other shares.", "caution": "Some of these results are doubtful; see the notes after them.", "zero_of_the_shifts": "The blank only adds HfO₂ to HfO₂, which should shift nothing, yet its vacuum step lies 0.26 ± 0.05 V from that of the stack with no layer, for an unknown cause. So the zero of these shifts is unsure by about that much, and those from the blank were mostly more negative than the measured ones.", "threshold_shift_of_all_cells_V": {"mean": -0.451, "standard_error": 0.075, "cells": 128, "mean_from_the_stack_with_no_layer": -0.186}, "r2SCAN": {"vacuum_step_hafnia_less_silica_eV": -0.639, "slab_gap_eV": 4.245, "highest_filled_state_shares": {"Si": 0.0, "O": 0.95, "Hf": 0.05, "Dy": 0.0, "Gd": 0.0}, "lowest_empty_state_shares": {"Si": 0.18, "O": 0.46, "Hf": 0.23, "Dy": 0.1, "Gd": 0.02}, "threshold_shift_V": -0.869, "largest_force_left_eV_per_angstrom": 0.064, "dopants": {"Dy": {"effective_coordination_number": 5.19, "oxygen_bond_angstrom": 2.25, "share_of_its_oxygens_on_Si": 0.57, "share_of_its_oxygens_on_Hf": 0.54}, "Gd": {"effective_coordination_number": 5.67, "oxygen_bond_angstrom": 2.289, "share_of_its_oxygens_on_Si": 0.33, "share_of_its_oxygens_on_Hf": 0.67}}, "Si_O_Si_bridges": 39, "oxygens_on_one_Si": 17, "O_O_bonds": 0}, "structure_from_the_learned_potentials": {"cell_angstrom": [10.5, 10.5, 29.0], "elements": "Si O O O O O O Si O Si O O Si O Si Si O O O O O O O Si O Si Si Si O Si O O Si O Si O O O Si Si O O O O O O Si Si O O O O O O Si Si O O O O O Si Si O O O O Si O Si O Si O Hf Hf O Hf Hf Hf O O Hf Hf O O Hf Hf O Hf O O O O O O O Hf O Hf Hf O O O Hf O O O O O O Hf O O Hf O O O Hf O O O Hf O O O Hf O Hf O O O O O O O Hf Hf O Hf Hf O O O O Dy O Dy O Gd O O Gd O Dy O Dy O O O O O Dy Dy O", "tags": "00010101010100010110011010101001110000010110100111100011001011001011111012222121222122121121212221111221221122111111122222211221112121211221211111111111111111111111", "positions_angstrom": [[4.192, 7.309, 6.313], [10.113, 2.678, 6.989], [5.676, 0.878, 5.191], [5.86, 4.124, 11.933], [7.445, 2.252, 6.697], [2.24, 10.187, 11.817], [2.158, 2.069, 6.468], [1.74, 1.166, 12.352], [2.629, 6.923, 6.086], [9.882, 4.52, 11.521], [1.363, 6.406, 8.414], [1.726, 7.94, 10.353], [7.486, 5.762, 8.648], [6.693, 7.176, 8.534], [5.198, 10.013, 6.01], [9.054, 9.048, 10.203], [8.448, 8.192, 6.447], [7.206, 5.448, 10.175], [0.484, 10.208, 15.357], [10.499, 6.681, 6.046], [5.989, 3.708, 5.323], [3.978, 2.885, 10.345], [8.185, 8.941, 11.589], [3.377, 1.341, 7.263], [0.526, 2.327, 15.351], [1.363, 6.176, 6.786], [6.26, 9.595, 15.443], [5.959, 2.256, 6.074], [0.306, 0.944, 13.065], [1.162, 3.162, 7.149], [6.44, 9.789, 7.032], [2.063, 5.943, 12.992], [0.646, 6.836, 9.799], [5.912, 4.333, 17.97], [8.837, 1.728, 7.294], [5.156, 6.067, 5.954], [8.263, 9.516, 8.85], [6.666, 4.734, 7.694], [5.213, 7.354, 9.151], [1.318, 7.264, 13.532], [4.788, 8.552, 5.407], [6.605, 2.611, 10.007], [4.776, 7.176, 10.601], [4.737, 2.256, 7.174], [9.692, 7.585, 9.816], [1.644, 3.34, 8.705], [6.424, 5.077, 6.1], [8.206, 2.316, 10.255], [8.398, 1.409, 11.523], [5.538, 1.605, 12.275], [0.108, 3.801, 12.701], [8.926, 6.031, 7.964], [8.643, 1.626, 8.902], [3.774, 10.405, 6.68], [5.433, 2.734, 11.107], [6.955, 5.315, 11.76], [4.245, 7.67, 7.911], [7.83, 5.786, 5.599], [2.743, 1.845, 13.417], [1.404, 4.589, 6.463], [10.465, 6.868, 14.362], [10.378, 1.017, 14.652], [8.938, 6.659, 6.454], [8.978, 0.225, 6.682], [9.124, 3.653, 10.381], [2.813, 1.052, 8.761], [0.361, 5.551, 10.729], [2.527, 2.367, 9.723], [1.598, 2.051, 10.99], [1.138, 9.143, 11.27], [6.434, 6.444, 12.781], [8.029, 9.513, 7.239], [4.77, 9.056, 15.896], [9.532, 1.576, 23.382], [4.284, 9.409, 22.281], [0.785, 7.97, 23.806], [6.033, 1.574, 23.383], [7.573, 1.498, 16.486], [9.532, 6.825, 23.381], [4.16, 9.618, 20.246], [2.534, 8.292, 21.989], [7.782, 9.412, 22.284], [2.533, 6.822, 23.378], [0.695, 4.348, 20.148], [0.779, 5.529, 23.748], [0.783, 4.158, 22.28], [9.594, 5.662, 19.607], [7.778, 5.532, 23.754], [2.498, 0.308, 19.67], [0.961, 6.763, 19.569], [7.784, 2.724, 23.808], [8.287, 6.084, 15.468], [6.033, 3.044, 21.993], [9.475, 7.18, 18.024], [7.784, 7.973, 23.809], [4.282, 7.97, 23.807], [7.781, 4.162, 22.282], [0.837, 9.648, 20.193], [6.683, 5.168, 16.224], [5.757, 0.152, 19.628], [7.683, 9.901, 20.029], [2.533, 3.042, 21.987], [4.281, 2.721, 23.807], [4.85, 7.576, 17.379], [7.778, 0.283, 23.757], [9.521, 0.323, 21.797], [6.631, 6.693, 17.767], [2.616, 8.01, 14.194], [0.785, 2.72, 23.806], [2.528, 0.318, 21.796], [2.535, 5.329, 19.646], [8.729, 1.018, 14.696], [3.74, 6.687, 18.674], [4.434, 2.901, 18.057], [1.101, 1.58, 19.021], [4.418, 4.504, 20.168], [9.578, 9.596, 18.259], [0.783, 9.408, 22.28], [9.531, 8.297, 21.993], [6.028, 0.322, 21.797], [0.779, 0.28, 23.75], [4.283, 4.16, 22.28], [2.529, 5.568, 21.795], [4.127, 1.559, 19.516], [8.56, 5.328, 12.251], [6.033, 6.822, 23.382], [6.027, 5.571, 21.795], [6.293, 5.502, 19.666], [7.372, 9.737, 16.632], [7.823, 6.967, 19.936], [4.283, 0.279, 23.752], [7.838, 4.376, 20.115], [6.034, 8.295, 21.993], [6.243, 1.422, 18.074], [9.52, 5.572, 21.796], [7.872, 8.466, 18.495], [0.708, 8.42, 18.475], [9.532, 3.046, 21.993], [2.533, 1.573, 23.38], [10.249, 6.19, 16.319], [4.282, 5.528, 23.751], [10.425, 9.912, 10.504], [5.821, 8.951, 18.498], [9.083, 1.896, 17.65], [1.701, 3.913, 14.088], [2.677, 3.932, 18.217], [2.342, 9.456, 15.812], [6.946, 8.832, 14.184], [0.622, 3.114, 17.426], [6.744, 3.221, 15.639], [6.106, 0.631, 14.905], [4.734, 2.389, 14.383], [2.42, 9.582, 18.029], [4.24, 6.336, 13.542], [1.193, 7.679, 16.664], [8.423, 7.364, 13.441], [5.138, 6.314, 15.694], [0.508, 8.297, 12.528], [3.935, 4.354, 14.124], [9.668, 4.736, 17.805], [3.878, 2.133, 16.379], [7.386, 0.304, 12.906], [9.63, 0.79, 19.553], [1.09, 4.83, 15.974]]}, "structure_after_r2SCAN": {"cell_angstrom": [10.5, 10.5, 29.0], "elements": "Si O O O O O O Si O Si O O Si O Si Si O O O O O O O Si O Si Si Si O Si O O Si O Si O O O Si Si O O O O O O Si Si O O O O O O Si Si O O O O O Si Si O O O O Si O Si O Si O Hf Hf O Hf Hf Hf O O Hf Hf O O Hf Hf O Hf O O O O O O O Hf O Hf Hf O O O Hf O O O O O O Hf O O Hf O O O Hf O O O Hf O O O Hf O Hf O O O O O O O Hf Hf O Hf Hf O O O O Dy O Dy O Gd O O Gd O Dy O Dy O O O O O Dy Dy O", "tags": "00010101010100010110011010101001110000010110100111100011001011001011111012222121222122121121212221111221221122111111122222211221112121211221211111111111111111111111", "positions_angstrom": [[4.192, 7.309, 6.313], [10.113, 2.678, 6.989], [5.676, 0.878, 5.191], [5.889, 4.067, 11.939], [7.445, 2.252, 6.697], [2.222, 10.25, 11.815], [2.158, 2.069, 6.468], [1.7, 1.225, 12.354], [2.629, 6.923, 6.086], [9.872, 4.551, 11.505], [1.363, 6.406, 8.414], [1.728, 7.989, 10.332], [7.486, 5.762, 8.648], [6.693, 7.176, 8.534], [5.198, 10.013, 6.01], [9.057, 9.069, 10.2], [8.448, 8.192, 6.447], [7.17, 5.441, 10.168], [0.398, 10.32, 15.36], [10.499, 6.681, 6.046], [5.989, 3.708, 5.323], [3.976, 2.91, 10.312], [8.176, 8.988, 11.578], [3.377, 1.341, 7.263], [0.441, 2.441, 15.319], [1.363, 6.176, 6.786], [6.193, 9.671, 15.406], [5.959, 2.256, 6.074], [0.262, 1.001, 13.053], [1.162, 3.162, 7.149], [6.44, 9.789, 7.032], [1.996, 6.023, 12.987], [0.656, 6.864, 9.8], [5.803, 4.46, 17.94], [8.837, 1.728, 7.294], [5.156, 6.067, 5.954], [8.263, 9.516, 8.85], [6.666, 4.734, 7.694], [5.213, 7.354, 9.151], [1.254, 7.342, 13.528], [4.788, 8.552, 5.407], [6.602, 2.621, 9.952], [4.785, 7.214, 10.608], [4.737, 2.256, 7.174], [9.697, 7.608, 9.808], [1.644, 3.34, 8.705], [6.424, 5.077, 6.1], [8.204, 2.351, 10.236], [8.377, 1.482, 11.531], [5.504, 1.563, 12.197], [0.104, 3.822, 12.676], [8.926, 6.031, 7.964], [8.643, 1.626, 8.902], [3.774, 10.405, 6.68], [5.432, 2.718, 11.057], [6.936, 5.302, 11.757], [4.245, 7.67, 7.911], [7.83, 5.786, 5.599], [2.692, 1.928, 13.412], [1.404, 4.589, 6.463], [10.382, 6.983, 14.341], [10.304, 1.121, 14.631], [8.938, 6.659, 6.454], [8.978, 0.225, 6.682], [9.119, 3.693, 10.346], [2.813, 1.052, 8.761], [0.36, 5.58, 10.722], [2.525, 2.374, 9.719], [1.584, 2.079, 10.973], [1.137, 9.199, 11.245], [6.388, 6.426, 12.771], [8.029, 9.513, 7.239], [4.704, 9.143, 15.861], [9.418, 1.749, 23.323], [4.17, 9.582, 22.222], [0.672, 8.143, 23.746], [5.919, 1.747, 23.323], [7.477, 1.603, 16.451], [9.418, 6.998, 23.322], [4.047, 9.768, 20.195], [2.42, 8.466, 21.929], [7.668, 9.585, 22.225], [2.42, 6.995, 23.319], [0.58, 4.517, 20.088], [0.666, 5.703, 23.688], [0.669, 4.332, 22.22], [9.484, 5.821, 19.564], [7.664, 5.705, 23.695], [2.391, 0.453, 19.633], [0.858, 6.909, 19.507], [7.67, 2.897, 23.749], [8.197, 6.23, 15.444], [5.92, 3.218, 21.934], [9.375, 7.333, 18.0], [7.67, 8.147, 23.749], [4.168, 8.144, 23.748], [7.668, 4.335, 22.223], [0.728, 9.794, 20.145], [6.623, 5.281, 16.224], [5.642, 0.274, 19.563], [7.561, 10.045, 19.982], [2.419, 3.215, 21.928], [4.167, 2.894, 23.747], [4.786, 7.677, 17.334], [7.664, 0.456, 23.698], [9.407, 0.496, 21.738], [6.553, 6.802, 17.741], [2.547, 8.081, 14.209], [0.672, 2.894, 23.747], [2.415, 0.491, 21.737], [2.431, 5.482, 19.595], [8.654, 1.117, 14.661], [3.612, 6.817, 18.58], [4.321, 3.048, 18.011], [0.996, 1.712, 19.005], [4.307, 4.678, 20.124], [9.464, 9.734, 18.232], [0.67, 9.582, 22.221], [9.418, 8.47, 21.934], [5.914, 0.495, 21.737], [0.666, 0.453, 23.69], [4.169, 4.333, 22.22], [2.416, 5.741, 21.736], [4.016, 1.683, 19.432], [8.545, 5.355, 12.23], [5.919, 6.995, 23.322], [5.913, 5.744, 21.736], [6.191, 5.637, 19.629], [7.3, 9.801, 16.603], [7.714, 7.107, 19.898], [4.17, 0.452, 23.693], [7.727, 4.525, 20.072], [5.92, 8.468, 21.934], [6.136, 1.524, 18.005], [9.407, 5.745, 21.736], [7.769, 8.602, 18.469], [0.596, 8.573, 18.441], [9.419, 3.22, 21.934], [2.419, 1.746, 23.32], [10.14, 6.342, 16.293], [4.169, 5.702, 23.692], [10.42, 9.951, 10.467], [5.715, 9.062, 18.463], [8.962, 2.019, 17.614], [1.651, 4.014, 14.109], [2.586, 4.072, 18.192], [2.248, 9.549, 15.799], [6.865, 8.884, 14.15], [0.493, 3.259, 17.414], [6.712, 3.343, 15.623], [6.059, 0.711, 14.878], [4.706, 2.506, 14.31], [2.29, 9.741, 17.992], [4.181, 6.453, 13.539], [1.076, 7.823, 16.634], [8.334, 7.411, 13.415], [5.086, 6.4, 15.666], [0.487, 8.367, 12.494], [3.875, 4.475, 14.07], [9.511, 4.9, 17.761], [3.804, 2.315, 16.317], [7.345, 0.344, 12.872], [9.528, 0.922, 19.515], [0.973, 4.983, 15.942]]}, "notes_on_the_results": {"known_limit": "Where our DFT code holds a lanthanide's 4f shell in the core, it uses pslibrary's PAW files with an added f projector. That projector was set by agreement with VASP, so a repeat in VASP isn't wholly independent. "}, "run_times": ["melt and quench of 2 cells with the learned potential PET-MAD, 64 runs (164 atoms): 3,601 to 6,739 s each on 4 vCPUs (AMD EPYC).", "r²SCAN relaxation in VASP, 128 runs (164 atoms): 1,107 to 6,938 s each on 16 vCPUs (AMD EPYC, Intel Xeon).", "HSE06 single point in VASP, 4 runs (164 atoms): 1,391 to 2,169 s each on 16 vCPUs (AMD EPYC, Intel Xeon)."]}